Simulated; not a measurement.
{"formula": "RbCu2TaSe4", "space_group": "Ama2", "property": "dielectric response", "method": {"name": "r²SCAN perturbation theory for the field, and r²SCAN+rVV10 finite displacements for the vibrations, at 0 K", "program": "dft", "known_error": "In our tests against measurements, in r²SCAN, electronic permittivities over 5, in transition metals' compounds, were typically 16% too high (12 crystals), and static ones under 20 in those compounds were 13% off (10, mostly measured at room temperature)."}, "notes": ["Our six compounds of Cu had electronic permittivities 15 to 38% too high.", "The indices and the reflectance, at normal incidence, hold well below the gap and above the vibrations, and the polarisability is by Clausius and Mossotti's relation. A single permittivity is a mean over directions, and the single index and the reflectance follow from the mean electronic permittivity. The principal indices are listed lowest first, and the birefringence is their spread.", "Tensors have x along a and y in the plane of a and b, and a Born tensor is that of the atom at its site's listed position, with a row for each direction of the field. An element's sites are numbered in the structure's order.", "The listed frequencies are harmonic, at Γ and transverse, with each degenerate set given once. Stability away from Γ wasn't calculated.", "The static permittivity is for a cell that keeps its shape, so it leaves out any part from a piezoelectric strain.", "The values leave out spin–orbit coupling.", "The remaining notes are on the crystal's structure and ground state.", "r²SCAN+rVV10 puts Cu's and Ag's filled d levels too high, so such a compound's gap is typically 0.6 to 1.1 eV too narrow, and can close."], "structure": {"cell": {"a": 7.672, "b": 19.143, "c": 5.663}, "sites": [["Rb", "4b", 0.25, 0.1829, 0], ["Cu", "4a", 0, 0, 0.2634], ["Cu", "4b", 0.25, 0.3944, 0.247], ["Ta", "4b", 0.25, 0.392, 0.7472], ["Se", "4b", 0.25, 0.291, 0.4957], ["Se", "4b", 0.25, 0.4971, 0.4994], ["Se", "8c", 0.0067, 0.1062, 0.4959]], "relaxed_in": "r²SCAN+rVV10", "starting_structure": "a measured one from the Crystallography Open Database"}, "values": {"static_permittivity": 7.77, "electronic_permittivity": 5.45, "ionic_permittivity": 2.32, "refractive_index": 2.33, "principal_refractive_indices": [2.235, 2.303, 2.457], "birefringence": 0.222, "reflectance_below_the_gap": 0.16, "electronic_polarisability_Å3_per_formula_unit": 29.6, "static_permittivity_tensor": [[8.61, 0, 0], [0, 7.1, 0], [0, 0, 7.58]], "electronic_permittivity_tensor": [[5.31, 0, 0], [0, 5.0, 0], [0, 0, 6.04]], "born_charges_e": [{"site": "Rb", "mean": 1.47, "tensor": [[1.43, 0, 0], [0, 1.64, 0], [0, 0, 1.34]]}, {"site": "Cu1", "mean": 0.27, "tensor": [[0.19, 0.13, 0], [0.09, 0.15, 0], [0, 0, 0.47]]}, {"site": "Cu2", "mean": 0.26, "tensor": [[0.38, 0, 0], [0, 0.37, -0.07], [0, -0.02, 0.01]]}, {"site": "Ta", "mean": 1.88, "tensor": [[1.53, 0, 0], [0, 1.41, 0.51], [0, 0.65, 2.69]]}, {"site": "Se1", "mean": -1.28, "tensor": [[-0.35, 0, 0], [0, -1.95, -0.64], [0, -1.18, -1.54]]}, {"site": "Se2", "mean": -0.67, "tensor": [[-0.25, 0, 0], [0, -1.08, 0.5], [0, 0.64, -0.7]]}, {"site": "Se3", "mean": -0.96, "tensor": [[-1.47, -0.06, -0.52], [0.07, -0.27, -0.1], [-0.88, -0.24, -1.14]]}], "infrared_active_frequencies_cm-1": [37, 47, 48, 55, 62, 63, 66, 72, 75, 80, 85, 86, 112, 117, 121, 135, 139, 141, 152, 156, 160, 168, 171, 181, 182, 189, 193, 193, 194, 253, 257, 280, 280, 285, 290, 292], "permittivity_that_each_adds": [0.08, 0.94, 0.01, 0.01, 0.1, 0.23, 0.43, 0.0, 0.02, 0.06, 0.07, 0.0, 0.01, 0.0, 0.01, 0.0, 0.0, 0.01, 0.0, 0.0, 0.0, 0.01, 0.0, 0.02, 0.0, 0.0, 0.02, 0.01, 0.0, 0.0, 0.0, 0.06, 0.04, 0.07, 0.08, 0.04], "other_optical_frequencies_cm-1": [37, 53, 66, 76, 99, 147, 180, 187, 282], "highest_polar_longitudinal_frequency_cm-1": 297}, "ground_state": {"method": "r²SCAN+rVV10", "program": "dft", "energy_above_hull_meV_per_atom": 0, "magnetic_order": "none"}, "notes_on_the_results": {"notes": ["Of the 2.32 that the ions add to the mean permittivity, 0.94 comes from the vibration at 47 cm⁻¹ (kinetic energy 86% Rb), 0.43 from that at 66 cm⁻¹ (71% Rb, 16% Se and 10% Cu) and 0.23 from that at 63 cm⁻¹ (65% Rb, 17% Se and 16% Cu). The polar vibrations' mean frequency, weighted by what each adds and taken over inverse squares, is 59 cm⁻¹. That leaves out those under 47 cm⁻¹, which together add only 0.08.", "The lowest optical vibration's kinetic energy is 46% Se, 36% Rb and 13% Ta, and the highest one's 57% Se and 38% Ta."]}, "run_times": {"this_property": ["r²SCAN+rVV10 finite-difference Γ-point phonons with their ground state (16 atoms, 48 k-points): 7.4 min on 4 vCPUs (AMD EPYC 9R45).", "r²SCAN DFPT permittivity and Born charges with their ground state (16 atoms, 48 k-points, further k-points of its own for the field's response): 2.4 min on 4 vCPUs (Intel Xeon 6975P-C).", "Together these used 39 vCPU-minutes."]}}